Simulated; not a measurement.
{"formula": "Ba2PuZrO6", "space_group": "Fm-3m", "property": "band gap", "method": {"name": "HSE06, without phonons or spin–orbit coupling", "program": "dft", "known_error": "We have no test on such magnets, and in our tests on four magnetic dioxides of actinides HSE06 missed the measured gap by 0.3 eV on average."}, "notes": ["Whether the gap is direct is judged in the zone of the magnetic cell, which is twice as large as the crystal's primitive cell and folds its bands.", "Spin–orbit coupling, which is left out, splits a partly filled f shell, and may change this gap markedly.", "The remaining notes are on the crystal's structure and ground state.", "A partly filled 5f shell has several states in r²SCAN, and a calculation can end in one that is up to 0.1 eV per atom above the lowest, with another gap and another ranking of the magnetic orders.", "r²SCAN puts the filled 5f levels of plutonium too high and the empty ones too low, so the real gap may be much wider than r²SCAN's, as it was by 1.5 to 2 eV in our tests of three dioxides.", "r²SCAN can choose the wrong magnetic order, or give one to a crystal that really has none."], "caution": "The crystal's structure or ground state is in some doubt; see the notes after the results.", "values": {"band_gap_eV": 3.74, "gap_type": "direct", "least_direct_gap_eV": 3.74, "band_gap_with_spin_orbit_eV": null}, "structure": {"cell": {"a": 8.597}, "sites": [["Ba", "8c", 0.25, 0.25, 0.25], ["Pu", "4a", 0, 0, 0], ["Zr", "4b", 0.5, 0.5, 0.5], ["O", "24e", 0.2562, 0, 0]], "relaxed_in": "r²SCAN", "starting_structure": "a calculated one from the Open Quantum Materials Database"}, "ground_state": {"method": "r²SCAN", "program": "dft", "energy_above_hull_meV_per_atom": 28, "band_gap_eV": 1.35, "band_gap_with_spin_orbit_eV": 1.1, "magnetic_order": "antiferromagnetic"}, "notes_on_the_results": {"notes": ["HSE06 with spin–orbit coupling isn't set up here for magnets. The change that the coupling makes in r²SCAN would leave a gap of 3.49 eV, but what it does to this partly filled shell there needn't hold in HSE06.", "The remaining notes are on the crystal's structure and ground state.", "The ground state's moments on plutonium are the spins alone, without the orbital moments that spin–orbit coupling brings. The real moments on plutonium, and their order, may be quite different, or they may vanish."]}, "run_times": {"this_property": ["HSE06 single point with band energies, 2 runs (20 atoms, 25 k-points, bands at 8 k-points, spin-polarised): 3.5 min each on 16 vCPUs (AMD EPYC).", "PBEsol+U single point, 2 runs (20 atoms, 16 k-points, spin-polarised): 9 to 10 s each on 4 vCPUs (AMD EPYC).", "PBEsol+U search for the lowest filling of the orbitals (20 atoms, 16 k-points, spin-polarised, light settings): 45 s on 4 vCPUs (AMD EPYC).", "Together these used 2.0 vCPU-hours."]}}